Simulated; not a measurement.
{"formula": "Zr3NiPd3As4", "space_group": "Pm", "property": "plasma frequency and Fermi velocity", "method": {"name": "r²SCAN", "program": "The DFT code and BoltzTraP2 26.3.1", "known_error": "In our tests on 28 metals, its plasma frequencies missed the measured ones by 13% in the median and were mostly too high, most of all in the magnets Fe and FeSn, at 1.7 and 2.6 times the measured."}, "notes": ["BoltzTraP2 interpolated the bands from 770 irreducible k-points. The sums over the Fermi surface are at 300 K, without spin–orbit coupling. The plasma frequency is Drude's, unscreened. All electrons are taken to have one mean free path λ, which isn't calculated. Correlations that make electrons heavier are left out."], "caution": "Some of these results are doubtful; see the notes after them.", "values": {"plasma_frequency_eV": 1.01, "rms_fermi_velocity_1e5_m_per_s": 2.41, "resistivity_times_mean_free_path_1e-16_ohm_m2": 127, "lowest_plasma_frequency_eV": 0.81, "highest_plasma_frequency_eV": 1.12, "resistivity_times_mean_free_path_along_best_axis_1e-16_ohm_m2": 100, "resistivity_times_mean_free_path_along_worst_axis_1e-16_ohm_m2": 213}, "structure": {"cell": {"a": 6.575, "b": 3.902, "c": 7.57, "beta": 90.18}, "sites": [["Zr", "1a", 0, 0, 0], ["Zr", "1a", 0.4978, 0, 0.1448], ["Zr", "1b", 0.5661, 0.5, 0.5165], ["Ni", "1a", 0.8851, 0, 0.3759], ["Pd", "1a", 0.4082, 0, 0.766], ["Pd", "1b", 0.1734, 0.5, 0.2727], ["Pd", "1b", 0.6846, 0.5, 0.8876], ["As", "1a", 0.2696, 0, 0.4574], ["As", "1a", 0.817, 0, 0.6831], ["As", "1b", 0.2775, 0.5, 0.9474], ["As", "1b", 0.7897, 0.5, 0.2126]], "relaxed_in": "r²SCAN", "starting_structure": "a calculated one from the Open Quantum Materials Database"}, "ground_state": {"method": "r²SCAN", "program": "dft", "energy_above_hull_meV_per_atom": 24, "magnetic_order": "none"}, "notes_on_the_results": {"notes": ["The plasma frequency is 1.12 eV at 2° from [101], 1.07 along b and 0.81 at 6° from [10−1], with a root mean square of 1.01. On their own k-mesh, these sums have 0.12 states per eV and atom at the Fermi level.", "The resistivity times λ is 100 × 10⁻¹⁶ Ω m² along b, 111 at 6° from [101] and 213 at 2° from [10−1], with a harmonic mean of 127.", "In this method it has few carriers, whose number rests on a slight overlap of the bands, so these figures are only rough."]}, "run_times": {"this_property": ["r²SCAN single point with band energies, 5 runs (11 atoms, 216 k-points): from 30 s (bands at 105 k-points) to 57 s (bands at 320 k-points) on 16 vCPUs (Intel Xeon), summing to 3.8 min.", "BoltzTraP2, band interpolation and Boltzmann transport, 3 runs (11 atoms, 4 bands): from 2 s (105 irreducible k-points) to 4 s (770 irreducible k-points) on 4 vCPUs (AMD EPYC), summing to 8 s.", "Together these used 61 vCPU-minutes."]}}